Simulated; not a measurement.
{"formula": "Sr2AgAu3Zn4", "space_group": "P-4m2", "property": "plasma frequency and Fermi velocity", "method": {"name": "r²SCAN", "program": "The DFT code and BoltzTraP2 26.3.1", "known_error": "In our tests on 28 metals, its plasma frequencies missed the measured ones by 13% in the median and were mostly too high, most of all in the magnets Fe and FeSn, at 1.7 and 2.6 times the measured."}, "notes": ["BoltzTraP2 interpolated the bands from 252 irreducible k-points. The sums over the Fermi surface are at 300 K, without spin–orbit coupling. The plasma frequency is Drude's, unscreened. All electrons are taken to have one mean free path λ, which isn't calculated. Correlations that make electrons heavier are left out."], "structure": {"cell": {"a": 4.514, "c": 10.448}, "sites": [["Sr", "2g", 0, 0.5, 0.25], ["Ag", "1a", 0, 0, 0], ["Au", "1b", 0.5, 0.5, 0], ["Au", "2g", 0, 0.5, 0.6288], ["Zn", "1c", 0.5, 0.5, 0.5], ["Zn", "1d", 0, 0, 0.5], ["Zn", "2g", 0, 0.5, 0.8742]], "relaxed_in": "r²SCAN", "starting_structure": "a calculated one from the Alexandria database"}, "values": {"plasma_frequency_eV": 5.15, "rms_fermi_velocity_1e5_m_per_s": 7.18, "resistivity_times_mean_free_path_1e-16_ohm_m2": 14.1, "lowest_plasma_frequency_eV": 4.19, "highest_plasma_frequency_eV": 5.57, "resistivity_times_mean_free_path_along_best_axis_1e-16_ohm_m2": 11.7, "resistivity_times_mean_free_path_along_worst_axis_1e-16_ohm_m2": 23.6}, "ground_state": {"method": "r²SCAN", "program": "dft", "energy_above_hull_meV_per_atom": 4, "magnetic_order": "none"}, "notes_on_the_results": {"notes": ["The plasma frequency is 5.57 eV in the ab plane and 4.19 along c, with a root mean square of 5.15. On their own k-mesh, these sums have 0.42 states per eV and atom at the Fermi level.", "The resistivity times λ is 11.7 × 10⁻¹⁶ Ω m² in the ab plane and 23.6 along c, with a harmonic mean of 14.1."]}, "run_times": {"this_property": ["r²SCAN single point with band energies (10 atoms, 216 k-points, bands at 50 k-points): 31 s on 4 vCPUs (AMD EPYC).", "r²SCAN single point with band energies, 4 runs (10 atoms, 216 k-points): from 15 s (bands at 105 k-points) to 54 s (bands at 320 k-points) on 16 vCPUs (AMD EPYC), summing to 2.3 min.", "BoltzTraP2, band interpolation and Boltzmann transport, 3 runs (10 atoms, 10 bands): from 11 s (50 irreducible k-points) to 14 s (252 irreducible k-points) on 4 vCPUs (AMD EPYC), summing to 38 s.", "Together these used 42 vCPU-minutes."]}}